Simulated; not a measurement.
{"formula": "C20H24Cl6Sn2", "space_group": "P-1", "property": "electric field gradients and quadrupole couplings", "method": {"name": "r²SCAN+rVV10", "program": "dft", "known_error": "In our tests on 74 crystals, 83 quadrupole couplings of various elements lay typically 10% from the measured ones, and within 25% four times in five, though small ones can be far off."}, "notes": ["The gradients are for atoms at rest. Vzz is the tensor's principal value of largest size. A coupling is the size of eQVzz/h, for the isotope's tabulated quadrupole moment Q (Stone, IAEA, INDC(NDS)-0833, 2021). A site's number counts its element's sites in the structure's order.", "Spin–orbit coupling is left out, which can move the gradients at and beside Sn. In our tests it moved some heavy elements' by next to nothing, and Bi's in Bi₂Se₃ by over half.", "Our tests had no ²H. Where water or a CH₃, NH₃ or NH₄ group turns, a measured coupling is an average, and can be far smaller.", "The remaining notes are on the crystal's structure and ground state.", "In a crystal of molecules, the gap in r²SCAN+rVV10 was typically 35 to 45% narrower than by G₀W₀ in our tests."], "caution": "Some of these results are doubtful; see the notes after them.", "values": {"sites": {"Sn": {"Vzz_1e21_V_per_m2": -24.0, "asymmetry": 0.18}, "C1": {"Vzz_1e21_V_per_m2": 2.35, "asymmetry": 0.19}, "C2": {"Vzz_1e21_V_per_m2": 2.53, "asymmetry": 0.43}, "C3": {"Vzz_1e21_V_per_m2": 2.98, "asymmetry": 0.07}, "C4": {"Vzz_1e21_V_per_m2": 2.89, "asymmetry": 0.12}, "C5": {"Vzz_1e21_V_per_m2": 1.07, "asymmetry": 0.66}, "C6": {"Vzz_1e21_V_per_m2": 2.83, "asymmetry": 0.17}, "C7": {"Vzz_1e21_V_per_m2": 2.94, "asymmetry": 0.07}, "C8": {"Vzz_1e21_V_per_m2": -0.63, "asymmetry": 0.48}, "C9": {"Vzz_1e21_V_per_m2": -0.46, "asymmetry": 0.96}, "C10": {"Vzz_1e21_V_per_m2": 2.97, "asymmetry": 0.31}, "H1": {"Vzz_1e21_V_per_m2": 2.72, "asymmetry": 0.02, "isotope": "2H", "quadrupole_coupling_size_MHz": 0.188, "highest_NQR_line_MHz": 0.142}, "H2": {"Vzz_1e21_V_per_m2": 2.76, "asymmetry": 0.03, "isotope": "2H", "quadrupole_coupling_size_MHz": 0.191, "highest_NQR_line_MHz": 0.144}, "H3": {"Vzz_1e21_V_per_m2": 2.91, "asymmetry": 0.07, "isotope": "2H", "quadrupole_coupling_size_MHz": 0.201, "highest_NQR_line_MHz": 0.155}, "H4": {"Vzz_1e21_V_per_m2": 2.89, "asymmetry": 0.07, "isotope": "2H", "quadrupole_coupling_size_MHz": 0.2, "highest_NQR_line_MHz": 0.154}, "H5": {"Vzz_1e21_V_per_m2": 2.71, "asymmetry": 0.04, "isotope": "2H", "quadrupole_coupling_size_MHz": 0.187, "highest_NQR_line_MHz": 0.142}, "H6": {"Vzz_1e21_V_per_m2": 2.72, "asymmetry": 0.02, "isotope": "2H", "quadrupole_coupling_size_MHz": 0.188, "highest_NQR_line_MHz": 0.142}, "H7": {"Vzz_1e21_V_per_m2": 2.68, "asymmetry": 0.03, "isotope": "2H", "quadrupole_coupling_size_MHz": 0.185, "highest_NQR_line_MHz": 0.14}, "H8": {"Vzz_1e21_V_per_m2": 2.69, "asymmetry": 0.03, "isotope": "2H", "quadrupole_coupling_size_MHz": 0.186, "highest_NQR_line_MHz": 0.141}, "H9": {"Vzz_1e21_V_per_m2": 2.85, "asymmetry": 0.07, "isotope": "2H", "quadrupole_coupling_size_MHz": 0.197, "highest_NQR_line_MHz": 0.151}, "H10": {"Vzz_1e21_V_per_m2": 2.64, "asymmetry": 0.02, "isotope": "2H", "quadrupole_coupling_size_MHz": 0.182, "highest_NQR_line_MHz": 0.138}, "H11": {"Vzz_1e21_V_per_m2": 2.83, "asymmetry": 0.07, "isotope": "2H", "quadrupole_coupling_size_MHz": 0.195, "highest_NQR_line_MHz": 0.15}, "H12": {"Vzz_1e21_V_per_m2": 2.74, "asymmetry": 0.02, "isotope": "2H", "quadrupole_coupling_size_MHz": 0.19, "highest_NQR_line_MHz": 0.143}, "Cl1": {"Vzz_1e21_V_per_m2": 21.0, "asymmetry": 0.04, "Vzz_axis": "towards a neighbouring Sn", "isotope": "35Cl", "quadrupole_coupling_size_MHz": 41.5, "highest_NQR_line_MHz": 20.7}, "Cl2": {"Vzz_1e21_V_per_m2": 21.3, "asymmetry": 0.04, "Vzz_axis": "towards a neighbouring Sn", "isotope": "35Cl", "quadrupole_coupling_size_MHz": 42.0, "highest_NQR_line_MHz": 21.0}, "Cl3": {"Vzz_1e21_V_per_m2": 18.9, "asymmetry": 0.06, "Vzz_axis": "towards a neighbouring Sn", "isotope": "35Cl", "quadrupole_coupling_size_MHz": 37.3, "highest_NQR_line_MHz": 18.6}}}, "structure": {"cell": {"a": 6.505, "b": 10.471, "c": 8.864, "alpha": 89.88, "beta": 80.72, "gamma": 91.51}, "sites": [["Sn", "2i", 0.0715, 0.2826, 0.0878], ["C", "2i", 0.0264, 0.3783, 0.3039], ["C", "2i", 0.0905, 0.9603, 0.5072], ["C", "2i", 0.1723, 0.8767, 0.3909], ["C", "2i", 0.1905, 0.9664, 0.6363], ["C", "2i", 0.2194, 0.4537, 0.3322], ["C", "2i", 0.3452, 0.8044, 0.4018], ["C", "2i", 0.3631, 0.8938, 0.647], ["C", "2i", 0.3659, 0.264, 0.4588], ["C", "2i", 0.4089, 0.3731, 0.3418], ["C", "2i", 0.4445, 0.8117, 0.5296], ["H", "2i", 0.0273, 0.6953, 0.6104], ["H", "2i", 0.1029, 0.5599, 0.7072], ["H", "2i", 0.1036, 0.8684, 0.2881], ["H", "2i", 0.1375, 0.0303, 0.7295], ["H", "2i", 0.1772, 0.5047, 0.4404], ["H", "2i", 0.246, 0.1989, 0.4266], ["H", "2i", 0.2601, 0.5275, 0.2441], ["H", "2i", 0.3026, 0.3025, 0.5712], ["H", "2i", 0.4066, 0.7432, 0.3073], ["H", "2i", 0.469, 0.334, 0.2288], ["H", "2i", 0.4391, 0.9042, 0.7468], ["H", "2i", 0.4661, 0.5641, 0.629], ["Cl", "2i", 0.2292, 0.7493, 0.0205], ["Cl", "2i", 0.2438, 0.09, 0.0554], ["Cl", "2i", 0.2805, 0.4132, 0.9043]], "relaxed_in": "r²SCAN+rVV10", "starting_structure": "a measured one from the Crystallography Open Database"}, "ground_state": {"method": "r²SCAN+rVV10", "program": "dft", "energy_above_hull_meV_per_atom": 88, "magnetic_order": "none"}, "notes_on_the_results": {"notes": ["By Löwdin's projections, Cl1's p orbital along the axis of Vzz holds 1.56 electrons, and the two across it 1.92 each on average; Cl2's p orbital along the axis of Vzz holds 1.56 electrons, and the two across it 1.92 each on average; Cl3's p orbital along the axis of Vzz holds 1.59 electrons, and the two across it 1.93 each on average. These counts move charge from anions to cations, so they compare only between sites with like neighbours, and to about 0.03 electron. In our tests such counts followed large changes of a gradient, but not always those of about 10%.", "Where the asymmetry is near 1, Vzz's sign and axis say little.", "The remaining notes are on the crystal's structure and ground state.", "The crystal's relaxation moved far from the starting structure.", "Its volume ends 5% smaller and its cell's b ends 18% longer than in the measured structure from which it began. The calculation leaves out thermal and zero-point expansion."]}, "run_times": {"this_property": ["r²SCAN+rVV10 single point with electric field gradients (52 atoms, 72 k-points): 13 s on 16 vCPUs (AMD EPYC).", "r²SCAN+rVV10 single point (52 atoms, 72 k-points): 24 s on 16 vCPUs (AMD EPYC).", "Together these used 9.9 vCPU-minutes."]}}